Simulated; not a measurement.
{"reaction": "WCl4(OH)2 → WCl3(OH)2 + Cl", "what": "Loss of Cl from tetrachlorodihydroxotungsten as a radical, in the gas", "ligands": {"OH": "hydroxo"}, "about": "Each species is calculated as one uncharged molecule in vacuum, in its lowest form found, whatever its form in a real solid, liquid or vapour. Molecules are chosen to fill series, and some have never been made.", "series": ["Loss of Cl from WCl4Z2 as a radical, in the gas", "Loss of Cl from WClₙ(OH)₆₋ₙ as a radical, in the gas"], "method": {"program": "The DFT code, in Gaussian basis sets, with all electrons and scalar relativity (X2C).", "structures": "Shapes, conformers and spins were searched with the learned potential OrbMol-v2. The lowest few of each spin were then relaxed in PBE0-D3(BJ), which also gave the harmonic vibrations. That used x2c-TZVPPall on C and H, and the energies' basis on other atoms.", "energies": "Single points on those structures, each with a search for lower electronic states, in x2c-TZVPPall (quadruple zeta from K on) with added diffuse functions, and with no counterpoise correction. Open shells are unrestricted, and so is a singlet where that lowers it. Each species has the spin that is lowest in ωB97M-V, which is the main method. ωB97M(2) is a double hybrid. Its second-order term can fail badly for a partly filled d shell, above all in the first row.", "CCSD(T)": "On restricted Hartree–Fock orbitals, in x2c-TZVPPall, plus MP2's change on going to x2c-QZVPPall with added diffuse functions. Hf to Hg instead have cc-pwCVTZ-PP and cc-pwCVQZ-PP, with core potentials. The valence is correlated, with any shells just under it, and the rest is frozen. It isn't extrapolated to a complete basis.", "thermal_terms": "An ideal gas at 1 bar, of rigid rotors with PBE0-D3(BJ)'s unscaled harmonic vibrations. The entropy of modes under about 100 cm⁻¹ is damped by Grimme's formula. Only one conformer counts, so entropies and free energies of floppy molecules are rough. All the methods share these terms, and the spin–orbit shift.", "charges_and_bond_orders": "Intrinsic charges and spin populations come from the DFT code's own form of intrinsic atomic orbitals, and bond orders are Wiberg–Mayer indices in similar orbitals.", "spin_orbit_coupling": "Its shift is that of self-consistent two-component PBE0, in a triple-zeta basis with spin–orbit core potentials on heavy atoms. A light degenerate radical has its first-order lowering instead, and a free F, Cl or Br atom has its hydride's shift plus that lowering (an atom's from the DFT code's built-in PBE atom)."}, "check_against_measurements": "On 30 measured transition metals' bond enthalpies (nearly all to F, Cl or methyl, and none of them to Zr or Hf), ωB97M-V is off by a mean of 18 kJ/mol (4.8%), and passes the marks that were set beforehand. Its changes between like molecules are 23% off, and 47 of the 49 clear ones have the right sign. The other methods' mean errors are PBE0-D3(BJ) 3.7%, r²SCAN-D4 6.2%, ωB97M(2) 5.3%, CCSD(T) 3.8% on 25. CCSD(T)'s leaves out 1 case with a free Cu atom or opposed spins, withheld by a rule made after this check showed that such values can be far off.", "check_of_the_search": "Of 139 random reactions that were searched again, with 2.5 times the effort and other random starts, 0 of 263 species and 2 of 32 saddles came out over 4 kJ/mol lower. The largest fall in a barrier was 41 kJ/mol (13%). The reaction enthalpies moved by a mean of 0.1 kJ/mol (0.04%). That leaves out 1 whose repeat hadn't ended.", "products_less_reactants": {"enthalpy_at_298_K_kJ_per_mol": {"ωB97M-V": 204.0, "PBE0-D3(BJ)": 228.6, "r²SCAN-D4": 256.7, "ωB97M(2)": 224.7, "CCSD(T)": 218.2}, "agreement": "The 5 values agree on its sign. They span 53 kJ/mol, or 26% of ωB97M-V's.", "its_parts_kJ_per_mol": {"ωB97M-V electronic energy": 214.7, "spin–orbit shift": -8.2, "PBE0-D3(BJ) zero-point energy": -4.9, "heating to 298 K": 2.4}, "PBE0-D3(BJ)_entropy_at_298_K_J_per_mol_K": 150, "ωB97M-V_Gibbs_energy_at_1_bar_kJ_per_mol": {"298 K": 159, "500 K": 129, "700 K": 99}, "D3(BJ)_dispersion's_part_of_PBE0's_value_kJ_per_mol": 10.7}, "the_broken_bond_in_PBE0-D3(BJ)": {"ligand": "Cl", "distances_Å": {"W–Cl": 2.386}, "bond_order": 0.7, "relaxed_force_constant_N_per_m": 146, "ligand's_intrinsic_charge_e": -0.4, "ligand's_Bader_charge_e": -0.56, "electronic_energy_to_part_the_unrelaxed_fragments_kJ_per_mol": 317, "their_relaxation_afterwards_kJ_per_mol": {"the rest": -77, "the ligand": 0}}, "ceilings_on_the_rate": {"method": "A rough ceiling, as no path was searched: the equilibrium constant, times the rate at which the two products would rejoin if every collision of hard spheres 5 Å across did so, and at most kT/h. A barrier to rejoining, a change of spin or the need to line up makes the real rate lower, perhaps by powers of ten. It's the forward rate alone, in the high-pressure limit, so a small molecule at a reactor's pressure can be far slower, and a surface far faster. The rates aren't checked against measurements, and an error of 10 kJ/mol changes one 8-fold at 300 °C. The methods share their entropies, whose error can be tenfold too, and isn't in the spread.", "200 °C": {"log10_of_the_rate_per_s": {"ωB97M-V": -4.9, "PBE0-D3(BJ)": -7.6, "r²SCAN-D4": -10.7, "ωB97M(2)": -7.1, "CCSD(T)": -6.4}, "spread_across_methods_in_powers_of_ten": 5.8, "in_ωB97M-V": {"set_by": "the products' parting", "ΔH_kJ_per_mol": 204, "log10_of_the_prefactor_of_exp(−ΔH/RT)_per_s": 17.6}}, "300 °C": {"log10_of_the_rate_per_s": {"ωB97M-V": -1.0, "PBE0-D3(BJ)": -3.2, "r²SCAN-D4": -5.8, "ωB97M(2)": -2.9, "CCSD(T)": -2.3}, "spread_across_methods_in_powers_of_ten": 4.8, "in_ωB97M-V": {"set_by": "the products' parting", "ΔH_kJ_per_mol": 204, "log10_of_the_prefactor_of_exp(−ΔH/RT)_per_s": 17.6}}, "400 °C": {"log10_of_the_rate_per_s": {"ωB97M-V": 1.8, "PBE0-D3(BJ)": -0.1, "r²SCAN-D4": -2.3, "ωB97M(2)": 0.2, "CCSD(T)": 0.7}, "spread_across_methods_in_powers_of_ten": 4.1, "in_ωB97M-V": {"set_by": "the products' parting", "ΔH_kJ_per_mol": 204, "log10_of_the_prefactor_of_exp(−ΔH/RT)_per_s": 17.6}}}, "species": [{"species": "WCl4(OH)2", "name": "tetrachlorodihydroxotungsten", "formula": "H2Cl4O2W", "spin": "singlet", "starts_relaxed": {"by the learned potential": 32, "by DFT, until clearly higher": 3}, "in_PBE0-D3(BJ)": {"bonds_to_the_centre": [{"ligand": "Cl", "count": 1, "distances_Å": {"W–Cl": 2.386}, "bond_order": 0.7, "relaxed_force_constant_N_per_m": 146, "ligand's_intrinsic_charge_e": -0.4}, {"ligand": "Cl", "count": 2, "distances_Å": {"W–Cl": 2.306}, "bond_order": 0.86, "relaxed_force_constant_N_per_m": 190, "ligand's_intrinsic_charge_e": -0.29}, {"ligand": "Cl", "count": 1, "distances_Å": {"W–Cl": 2.274}, "bond_order": 0.92, "relaxed_force_constant_N_per_m": 235, "ligand's_intrinsic_charge_e": -0.25}, {"ligand": "OH", "count": 2, "distances_Å": {"W–O": 1.841}, "bond_order": 1.1, "relaxed_force_constant_N_per_m": 449, "ligand's_intrinsic_charge_e": -0.2}], "angles_degrees": {"Cl–W–Cl": [88, 92, 176, 180], "Cl–W–O": [81, 90, 99], "O–W–O": [162]}, "centre's_charge_e": {"intrinsic": 1.64, "Bader": 2.86}, "dipole_moment_D": 1.0, "highest_filled_level_eV": -8.69, "orbital_gap_eV": 3.93, "zero_point_energy_kJ_per_mol": 86.5, "entropy_at_298_K_J_per_mol_K": 428, "strongest_harmonic_infrared_bands_[cm⁻¹,km/mol]": [[360, 93], [435, 247], [628, 545], [739, 70], [3880, 506]], "atoms_Å": "W 0.000 0.000 0.000; Cl 1.792 0.602 -1.457; Cl -0.872 -1.477 -1.541; Cl -1.707 -0.572 1.389; Cl 0.745 1.435 1.645; O -0.800 1.406 -0.879; H -0.442 1.967 -1.571; O 1.236 -1.260 0.525; H 2.129 -1.401 0.202"}}, {"species": "WCl3(OH)2", "name": "trichlorodihydroxotungsten", "formula": "H2Cl3O2W", "spin": "doublet", "⟨S²⟩_in_ωB97M-V": 0.754, "starts_relaxed": {"by the learned potential": 32, "by DFT, until clearly higher": 8}, "in_PBE0-D3(BJ)": {"bonds_to_the_centre": [{"ligand": "Cl", "count": 1, "distances_Å": {"W–Cl": 2.284}, "bond_order": 0.9, "relaxed_force_constant_N_per_m": 247, "ligand's_intrinsic_charge_e": -0.32}, {"ligand": "Cl", "count": 1, "distances_Å": {"W–Cl": 2.366}, "bond_order": 0.69, "relaxed_force_constant_N_per_m": 162, "ligand's_intrinsic_charge_e": -0.45}, {"ligand": "Cl", "count": 1, "distances_Å": {"W–Cl": 2.249}, "bond_order": 0.99, "relaxed_force_constant_N_per_m": 280, "ligand's_intrinsic_charge_e": -0.28}, {"ligand": "OH", "count": 2, "distances_Å": {"W–O": 1.846}, "bond_order": 1.06, "relaxed_force_constant_N_per_m": 420, "ligand's_intrinsic_charge_e": -0.26}], "angles_degrees": {"Cl–W–Cl": [91, 93, 176], "Cl–W–O": [86, 92, 114], "O–W–O": [131]}, "centre's_charge_e": {"intrinsic": 1.57, "Bader": 2.57}, "centre's_intrinsic_spin_population": 0.85, "dipole_moment_D": 2.33, "highest_filled_level_eV": -6.67, "orbital_gap_eV": 2.68, "zero_point_energy_kJ_per_mol": 81.6, "entropy_at_298_K_J_per_mol_K": 412, "strongest_harmonic_infrared_bands_[cm⁻¹,km/mol]": [[372, 96], [460, 214], [641, 567], [707, 81], [3849, 332]], "atoms_Å": "W 0.000 0.000 0.000; Cl -0.430 1.609 -1.562; Cl 0.367 -1.785 1.508; Cl 1.006 1.442 1.403; O -1.799 -0.247 0.330; H -2.102 -1.017 0.822; O 1.152 -0.883 -1.140; H 1.441 -1.780 -0.942"}}, {"species": "Cl", "name": "chlorine atom", "formula": "Cl", "smiles": "[Cl]", "spin": "doublet", "⟨S²⟩_in_ωB97M-V": 0.752}], "run_times": ["search over shapes, conformers and spins, with the learned potential OrbMol-v2, 2 runs (8 to 9 atoms): 46 to 54 s each on 4 vCPUs (AMD EPYC, Intel Xeon).", "PBE0-D3(BJ) relaxations and vibrations, in the DFT code, 2 runs (8 to 9 atoms): 723 to 1,956 s each on 8 vCPUs (AMD EPYC).", "single points in four functionals, with PBE0's charges and bond orders, in the DFT code, 2 runs (8 to 9 atoms): 116 to 159 s each on 8 vCPUs (AMD EPYC).", "PBE0-D3(BJ) relaxations and vibrations, in the DFT code (1 atoms): 5 s on 4 vCPUs (Intel Xeon).", "single points in four functionals, with PBE0's charges and bond orders, in the DFT code (1 atoms): 7 s on 4 vCPUs (Intel Xeon).", "PBE0 single points without and with spin–orbit coupling, in the DFT code, 3 runs (2 to 9 atoms): 3 to 108 s each on 4 vCPUs (AMD EPYC).", "CCSD(T) in a triple-zeta basis, and MP2 in a quadruple-zeta one, in the DFT code, 2 runs (8 to 9 atoms): 220 to 1,050 s each on 16 vCPUs (AMD EPYC).", "CCSD(T) in a triple-zeta basis, and MP2 in a quadruple-zeta one, in the DFT code (1 atoms): 4 s on 4 vCPUs (AMD EPYC).", "PBE0-D3(BJ) single points of the two unrelaxed fragments, in the DFT code (8 atoms): 38 s on 4 vCPUs (AMD EPYC)."]}